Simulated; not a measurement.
{"formula": "LiAm2Br6", "space_group": "C2/m", "property": "relaxed structure and formation energy", "method": {"name": "r²SCAN+rVV10", "program": "dft", "known_error": "On compounds of Pa to Cm in our tests, with or without rVV10, it missed over 50 measured formation enthalpies by 0.07 to 0.08 eV per atom and 147 volumes by 2.2% on average."}, "notes": ["DFT took every step of the relaxation. No distortion of lower symmetry was looked for, except any that an order of spins or orbitals brings, so the crystal may be unstable against one.", "The values with spin–orbit coupling rest on a further run, with no atom moved and the spins started along c. All the others leave it out. With Pa to Cm we haven't tested the coupling's effect on the formation energy against measurement, and it can differ much between functionals and between programs.", "The hull is built from a list of measured and predicted phases of these elements, in the same method. Most of those were relaxed by a learned potential and then loosely by DFT, which in a few left the potential's cell as it was.", "In our tests the cohesive energies of Th to Cm missed by up to 1 eV per atom.", "The density takes Am's mass number as 243.", "The states at the Fermi level are averaged over about 0.1 eV.", "A label such as Br1 counts that element's sites, in the structure's order.", "Our list of phases has no other structure of this formula, so none was compared.", "Nearly all the compounds of Am from which the hull is built are copies of like elements' compounds, so a missing competing phase is likelier than usual.", "A partly filled 5f shell has several states in r²SCAN, and a calculation can end in one that is up to 0.1 eV per atom above the lowest, with another gap and another ranking of the magnetic orders. In our tests, r²SCAN's volumes for metals with moments on americium ran from 4 to 15% too large. In our tests against measurement, r²SCAN bound trivalent americium too weakly, by about 0.8 eV for each Am atom, and tetravalent by 0.4. So it can make americium divalent where it really isn't.", "The moments on americium are the spins alone, without the orbital moment. In trivalent americium, the usual kind, the orbital moment cancels the spin, so americium may really have no moment.", "Americium has no stable isotope, so this crystal is radioactive.", "DFT can miss strong correlation in the 5f bands of americium, so the real states at the Fermi level may be quite different.", "Without a U, r²SCAN+rVV10 can turn an insulating oxide or halide with moments into a metal.", "r²SCAN+rVV10 can give a metal moments that are too large, or that the real one lacks, and can choose the wrong order."], "caution": "Some of these results are doubtful; see the notes after them.", "structure": {"cell": {"a": 14.321, "b": 4.259, "c": 9.537, "beta": 100.16}, "sites": [["Li", "2a", 0, 0, 0], ["Am", "4i", 0.3312, 0, 0.6958], ["Br", "4i", 0.0295, 0, 0.299], ["Br", "4i", 0.3154, 0, 0.3724], ["Br", "4i", 0.3703, 0, 0.9955]], "relaxed_in": "r²SCAN+rVV10", "before_relaxation": {"source": "a guess, made by putting other elements into a known structure and scaling its cell", "space_group": "C2/m", "cell": {"a": 16.219, "b": 4.282, "c": 10.507, "beta": 108.24}, "sites": [["Li", "2a", 0, 0, 0], ["Am", "4i", 0.3408, 0, 0.6769], ["Br", "4i", 0.0263, 0, 0.3028], ["Br", "4i", 0.2999, 0, 0.3685], ["Br", "4i", 0.3731, 0, 0.9666]]}}, "values": {"formation_energy_eV_per_atom": -1.886, "energy_above_hull_meV_per_atom": 51, "cohesive_energy_eV_per_atom": 3.64, "band_gap_eV": 0.0, "states_at_fermi_level_per_eV_per_atom": 0.82, "unenhanced_sommerfeld_coefficient_mJ_per_K2_per_mol_of_atoms": 1.92, "density_g_per_cm3": 5.64, "volume_Å3_per_atom": 31.81, "magnetic_order": "ferromagnetic", "kind_of_order_is_decided_in_this_method": false, "net_moment_μB_per_formula_unit": 13.0, "formation_energy_with_spin_orbit_eV_per_atom": -1.88, "band_gap_with_spin_orbit_eV": 0.0, "states_at_fermi_level_with_spin_orbit_per_eV_per_atom": 0.85, "dimensions_of_bonding": 2, "is_polar": false, "nearest_neighbours_Å": {"Am–Br": 2.81, "Li–Br": 2.81}, "neighbours": {"Li": "6 Br (2 at 2.81 and 4 at 2.82 Å) [LiBr₆ octahedron, angles 82 to 98°]", "Am": "6 Br at 2.81 to 3.05 Å [AmBr₆ octahedron, angles 82 to 103°]", "Br1": "1 Li at 2.81 Å and 2 Am at 2.91 Å", "Br2": "3 Am (2 at 2.98 and 1 at 3.05 Å)", "Br3": "1 Am at 2.81 Å and 2 Li at 2.82 Å"}, "lowest_mixture_of_other_formulas": [{"formula": "Am2Br5", "space_group": "P2_1/m", "share_of_atoms": 0.778, "formation_energy_eV_per_atom": -1.994, "structure_is_by_analogy": true}, {"formula": "LiBr", "space_group": "Fm-3m", "share_of_atoms": 0.222, "formation_energy_eV_per_atom": -1.736, "structure_is_from": "the Materials Project"}], "energy_above_that_mixture_meV_per_atom": 51}, "notes_on_the_results": {"notes": ["Through its 6 Br, Li shares edges with 2 Li and 4 Am. Through its 6 Br, Am shares edges with 2 Li and 4 Am.", "The strongest bonds, judged by their lengths, form layers, and the shortest contact between those is Br–Br at 3.81 Å.", "The formation energy is relative to bcc Li, double hcp Am (antiferromagnetic in r²SCAN+rVV10, unlike the real metal) and solid Br₂.", "The magnetic order is undecided, since the lowest states are too close to rank with confidence."]}, "run_times": {"relaxation_and_ground_state": ["r²SCAN+rVV10 single point (9 atoms, 36 k-points, spin-polarised): 2.5 min on 4 vCPUs (Intel Xeon).", "r²SCAN+rVV10 single point, 24 runs (spin-polarised, light settings): from 10 s (9 atoms, 128 k-points) to 3.0 min (36 atoms, 32 k-points) on 16 vCPUs, summing to 13 min.", "r²SCAN+rVV10 relaxation, 4 runs (spin-polarised): from 40 s (9 atoms, 144 k-points, 2 steps) to 3.4 min (9 atoms, 120 k-points, 18 steps) on 16 vCPUs (AMD EPYC), summing to 6.1 min.", "r²SCAN+rVV10 single point with band energies, 2 runs (9 atoms, 384 k-points, spin-polarised): 38 s (bands at 36 k-points) and 2.3 min (bands at 229 k-points) on 16 vCPUs.", "r²SCAN+rVV10 single point with density of states (9 atoms, 60 k-points, 480-point k-mesh for the density of states, spin-polarised): 21 s on 16 vCPUs (AMD EPYC).", "r²SCAN+rVV10+SOC single point with density of states (9 atoms, 60 k-points, 480-point k-mesh for the density of states): 6.1 min on 16 vCPUs (Intel Xeon).", "Together these used 7.7 vCPU-hours."]}}